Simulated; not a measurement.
{"formula": "CuGa3As2Se2", "space_group": "P-4m2", "property": "point defect", "of": {"defect": "C on As's site"}, "method": {"name": "r²SCAN supercell at one k-point, searched from several starting structures in PBEsol, corrected for its size, and set against HSE06's band edges", "program": "VASP 6.6.1, with our DFT code for the band edges and the permittivity, and pydefect 0.10.1 for the correction", "known_error": "Twenty-four acceptors' levels were 0.26 eV from measured ones on average, and mostly too deep; formation energies were 0.5 eV off for Schottky and Frenkel pairs, nearly all in halides, and a like calculation of neutral oxygen vacancies was 0.8 eV off."}, "notes": ["Only the nearest neighbours are listed, so longer bonds may be left out.", "The remaining notes are on the crystal's structure and ground state.", "r²SCAN puts Cu's and Ag's filled d levels too high, so such a compound's gap is typically 0.6 to 1.1 eV too narrow, and can close."], "caution": "Some of these results are doubtful; see the notes after them.", "structure": {"cell": {"a": 3.976, "c": 11.282}, "sites": [["Cu", "1a", 0, 0, 0], ["Ga", "1d", 0, 0, 0.5], ["Ga", "2f", 0.5, 0.5, 0.2484], ["As", "2g", 0, 0.5, 0.3737], ["Se", "2g", 0, 0.5, 0.8801]], "relaxed_in": "r²SCAN", "starting_structure": "a calculated one, made by putting other elements into a structure from the Materials Project or the Crystallography Open Database and relaxing it with the learned potential PET-OMat"}, "values": {"host_band_gap_eV": 0.97, "stable_charges": [0, -1], "transition_levels": [{"charges": "0/-1", "above_valence_band_eV": 0.05, "below_conduction_band_eV": 0.92, "kind": "shallow acceptor"}], "formation_energy_with_fermi_level_at_valence_band_top_eV": {"0": 2.16, "-1": 2.21}, "formation_energy_with_fermi_level_in_mid_gap_eV": 1.73, "growth_for_these_energies": {"favours_the_defect": "most", "chemical_potentials_from_elements_at_0_K_eV": {"C": 0.0, "As": -0.43}, "in_equilibrium_with": ["the phases into which the crystal would decompose, in its place", "elemental C", "elemental Cu", "solid GaAs from the Materials Project", "solid GaSe from the Materials Project"]}}, "ground_state": {"method": "r²SCAN", "program": "our DFT code", "energy_above_hull_meV_per_atom": 9, "magnetic_order": "none"}, "notes_on_the_results": {"notes": ["Charges from +1 to −1 were calculated, in a supercell of 64 atoms whose images lie 11.2 Å apart. There, at one mean-value k-point, away from Γ, VASP relaxed six defect structures with PBEsol, and then, with r²SCAN, the best at each charge that the defect held. A relaxation stops, often at its first step in the second functional, once it is predicted to gain under 4 meV more in the first or 8 meV in the second, and that gain is counted. One that runs out of steps may have up to 50 meV left. The size correction (after Kumagai and Oba) uses a static permittivity of 11.5 to 12.3 by axis, from our DFT code's perturbation theory with r²SCAN. That functional gives this crystal a direct gap of only 0.30 eV, so the permittivity is a rough one, from a coarse k-mesh that avoids the points of high symmetry.", "Aligned by the mean electrostatic potential, HSE06's valence-band top lies 0.48 eV below r²SCAN's, and its conduction-band bottom 0.20 eV above r²SCAN's, whose gap is 0.29 eV with the supercell's settings. Unless it is said below, a deep level stays put while those edges move, so its depth changes by that edge's shift.", "The level (0/−1) is shallow: no deeper state of its hole was found by a search that began in PBEsol, and a hydrogen-like model with a calculated band mass of 0.53 free-electron masses binds it by roughly 0.05 eV.", "At a charge of −1, it has 4 Ga at 2.04 Å, where As had 4 Ga at 2.44 Å.", "These energies put the crystal 9 meV per atom above its competing phases of other formulas, which is within the functional's error, so it is taken as level with them, which narrows the chemical potentials' range or fixes them."]}, "run_times": {"this_property": ["Our DFT code, r²SCAN single point (8 atoms, 50 k-points): 9 s on 4 vCPUs (AMD EPYC).", "Our DFT code, HSE06 single point with band energies, 2 runs (8 atoms, 147 k-points): 71 s (bands at 2 k-points) and 2.4 min (bands at 5 k-points) on 16 vCPUs (AMD EPYC).", "Our DFT code, HSE06 single point (8 atoms, 147 k-points): 47 s on 16 vCPUs (AMD EPYC).", "Our DFT code, r²SCAN single point with band energies (8 atoms, 150 k-points, bands at 4 k-points): 14 s on 4 vCPUs (AMD EPYC).", "Our DFT code, r²SCAN DFPT permittivity and Born charges with their ground state (8 atoms, 50 k-points): 4.5 min on 4 vCPUs (AMD EPYC).", "Our DFT code, r²SCAN DFPT Γ-point phonons with their ground state (8 atoms, 50 k-points): 24 min on 4 vCPUs (AMD EPYC).", "pydefect, finite-size charge corrections, 5 runs: 2 s each on 4 vCPUs (AMD EPYC), summing to 10 s.", "Its runs, timed or not, include those on the perfect crystal, and any on an element, but not those behind its hull of competing phases."]}}